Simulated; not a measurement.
{"formula": "Mn3Ni4Ga", "space_group": "I4/mmm", "property": "orbital make-up of the electronic states", "method": {"name": "r²SCAN, with Löwdin's projections of the states", "program": "our DFT code", "known_error": "In our tests on 61 crystals, our DFT code and VASP agreed within 0.05 eV on a centre and 1 point on a share nine times in ten, but another choice of orbitals often changes a share by 10 to 60% of itself, and typically moves a centre by 0.1 eV, or by 0.3 for an early metal's d and 0.7 for a metal's p."}, "notes": ["Our DFT code projects the states on free atoms' orbitals, made orthogonal by Löwdin's method, and our own script averages over energy, so counts and shares are approximate.", "A shell's centre is the mean energy of the middle 80% of its filled states, over all its element's atoms, and its marks are the means around their 10% and 90% points. Its count includes its share of the bonds, so a formally empty shell has one too.", "Energies are from the Fermi level, and states are counted down to −12 eV, or −17 for Ga 4s and Ga 4p. A shell may have gaps between its marks, so its centre is a mean and needn't be a level. Weight in a distant band can pull a mark far out, and the centre too.", "Densities of states are of both spins, and are converged to about 5%, except beside narrow peaks and in dips. Those at the Fermi level are averaged over about 0.1 eV, so beside a steep edge they take in its tail.", "The rest of the states lies in shells that aren't named, such as most elements' outer s, or in no orbital, as between the atoms. Most metals' empty p shells aren't projected on, so their neighbours' counts and shares take in part of that weight.", "The remaining notes are on the crystal's structure and ground state.", "r²SCAN can give a metal moments that are too large, or that the real one lacks, and can choose the wrong order.", "r²SCAN's large moments on Mn made several metals' volumes over 5% too large in our tests."], "structure": {"cell": {"a": 3.991, "c": 12.273}, "sites": [["Mn", "2a", 0, 0, 0], ["Mn", "4e", 0, 0, 0.2511], ["Ni", "8g", 0, 0.5, 0.1246], ["Ga", "2b", 0, 0, 0.5]], "relaxed_in": "r²SCAN", "starting_structure": "a calculated one from the Alexandria database"}, "values": {"filled_shells": {"Mn 3d": {"electrons_per_atom": 5.6, "centre_eV": -2.96, "lower_mark_eV": -4.8, "upper_mark_eV": -1.4}, "Ni 3d": {"electrons_per_atom": 8.8, "centre_eV": -2.57, "lower_mark_eV": -4.2, "upper_mark_eV": -1.5}, "Ga 4s": {"electrons_per_atom": 1.3, "centre_eV": -7.72, "lower_mark_eV": -9.7, "upper_mark_eV": -2.8}, "Ga 4p": {"electrons_per_atom": 2.9, "centre_eV": -4.15, "lower_mark_eV": -6.8, "upper_mark_eV": -1.1}}, "states_at_the_fermi_level_per_eV_per_atom": 0.38, "mean_states_per_eV_per_atom_in_ranges_from_the_fermi_level": {"−1.5 to 0 eV": 0.56, "−0.3 to 0 eV": 0.41, "0 to 0.3 eV": 0.39, "0 to 1.5 eV": 0.63}, "shares_at_the_fermi_level_percent": {"Ni 3d": 49, "Mn 3d": 19, "Ga 4p": 11, "Ga 4s": 2, "the rest": 20}, "states_at_the_fermi_level_per_eV_per_atom_of_its_element": {"Mn 3d": 0.19, "Ni 3d": 0.37, "Ga 4s": 0.054, "Ga 4p": 0.32}}, "ground_state": {"method": "r²SCAN", "program": "our DFT code", "energy_above_hull_meV_per_atom": 17, "magnetic_order": "ferromagnetic"}, "notes_on_the_results": {"notes": ["Within 1.5 eV of the Fermi level the density of states, per eV and atom and averaged over about 0.1 eV, is highest (1.64) at the lower end of that range. Within 1.5 eV of the Fermi level it is lowest (0.19) at −0.65 eV."]}, "run_times": {"this_property": ["Our DFT code, r²SCAN single point with density of states (8 atoms, 9×9×9 k-mesh, 17×17×17 k-mesh for the density of states, spin-polarised): 42 s on 16 vCPUs (AMD EPYC)."]}}